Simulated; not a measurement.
{"material": "amorphous SiO₂/largely crystalline HfO₂ with an oxide layer of 75% Gd and 25% Dy", "family": "dipole layers between amorphous silica and largely crystalline hafnia", "design": {"dopant": "Dy", "codopant": "Gd", "share": 75}, "added_cations_1e14_per_cm2": {"Dy": 1.81, "Gd": 5.44}, "method": "Learned potentials made this structure. NEP89 quenched the two films, and PET-MAD relaxed them, and then, with every mass set to 25 u, melted the middle of the stack at 5000 K, held it at 3200 K for 4.5 ps, cooled it to 1400 K in 9 ps and then to 100 K, and relaxed it. r²SCAN in VASP at 420 eV (PAW, Γ point, dipole correction) then relaxed it for up to 12 steps, towards 0.12 eV/Å. Atoms tagged 0 stayed where the potentials put them, and those tagged 2 moved as one body. A threshold shift is the vacuum step of a blank, which is the same stack with a layer of HfO₂, less this stack's. The learned potential is poor for open 4f shells, so it melted Y in place of Dy, and only the DFT relaxation tells the two apart. There Dy is trivalent, with its 4f electrons held in the core, so their levels are left out of the gap. The learned potential is poor for open 4f shells, so it melted Y in place of Gd, and only the DFT relaxation tells the two apart. There Gd is trivalent, with its 4f electrons held in the core, so their levels are left out of the gap. Our DFT code has no PAW file of Eu, Gd or Yb with 4f in the core, so VASP calculated these cells. The undoped ones are our DFT code's.", "check_against_measurements": "This method missed its check: for six elements, differences between mean shifts were 0.32 V off, where 0.25 was allowed and predicting no change gives 0.44. That supports a large change's direction, and not its size. The other quantities are unchecked. Measured with Dy alone, in other stacks: about −0.25 V from a 1 nm cap, of which an unknown share reached the interface (Van Elshocht et al., Journal of Vacuum Science and Technology B 27, 209, 2009). Measured with Gd alone, in other stacks: about −0.35 V from a cap of unknown dose, though +0.11 V without the gate's silicon overlayer (Caraveo-Frescas et al., Applied Physics Letters, 2012).", "limits": "There is no silicon channel, gate metal or fixed charge, and the layer was put at the interface by hand. The potentials have no explicit long-range electrostatics. PET-MAD's energies favour large dipoles more than r²SCAN's do, so it probably exaggerates differences between layers. The slab's free faces can set its gap. The melt's height is fixed by an assumed volume for each oxide, which the added thickness mostly repeats.", "note": "This is one small glass. Its step scatters from glass to glass by 0.6 to 1.2 V, depending on the layer, so only the mean of many is a prediction. A state's shares are of its weight inside VASP's PAW spheres, and another division would give other shares.", "caution": "Some of these results are doubtful; see the notes after them.", "zero_of_the_shifts": "The blank only adds HfO₂ to HfO₂, which should shift nothing, yet its vacuum step lies 0.26 ± 0.05 V from that of the stack with no layer, for an unknown cause. So the zero of these shifts is unsure by about that much, and those from the blank were mostly more negative than the measured ones.", "threshold_shift_of_all_cells_V": {"mean": -0.475, "standard_error": 0.069, "cells": 128, "mean_from_the_stack_with_no_layer": -0.21}, "r2SCAN": {"vacuum_step_hafnia_less_silica_eV": -0.852, "slab_gap_eV": 3.994, "highest_filled_state_shares": {"Si": 0.0, "O": 0.92, "Hf": 0.07, "Gd": 0.0, "Dy": 0.01}, "lowest_empty_state_shares": {"Si": 0.0, "O": 0.15, "Hf": 0.82, "Gd": 0.03, "Dy": 0.0}, "threshold_shift_V": -1.29, "largest_force_left_eV_per_angstrom": 0.172, "dopants": {"Dy": {"effective_coordination_number": 6.05, "oxygen_bond_angstrom": 2.295, "share_of_its_oxygens_on_Si": 0.67, "share_of_its_oxygens_on_Hf": 0.5}, "Gd": {"effective_coordination_number": 5.1, "oxygen_bond_angstrom": 2.31, "share_of_its_oxygens_on_Si": 0.52, "share_of_its_oxygens_on_Hf": 0.58}}, "Si_O_Si_bridges": 37, "oxygens_on_one_Si": 22, "O_O_bonds": 0}, "structure_from_the_learned_potentials": {"cell_angstrom": [10.5, 10.5, 29.0], "elements": "Si Si O O O Si O Si Si O O Si O O Si O O O O O O Si O O Si Si Si Si O O O Si O O O O Si O Si O O O O O Si O O O Si O O Si O Si O O Si O O O Si O Si O O O O O Si O Si O Hf O Hf O O O O O O O O O Hf Hf Hf Hf O O O O O O O Hf Hf Hf O O O O O Hf Hf O O O O Hf O Hf O O O Hf O Hf Hf O Hf O O Hf O O O O Hf Hf Hf O Hf O O O O O Hf O Hf O O O Gd O O O Gd O O Dy Gd Gd O O Gd O O Gd O O Dy O", "tags": "11010011101110000100101101000010011000100000001101111100010111110011101111111111112121212122211211222122222122221212212212121221212111212111122211111111111111111111", "positions_angstrom": [[0.638, 3.427, 10.492], [5.745, 7.532, 9.523], [6.332, 1.3, 5.173], [0.876, 6.615, 12.189], [5.314, 8.679, 8.381], [4.929, 1.329, 6.027], [4.826, 1.763, 11.416], [7.481, 4.17, 10.465], [5.426, 4.522, 16.985], [9.841, 3.925, 6.9], [7.387, 2.704, 11.309], [0.824, 6.843, 16.056], [1.639, 10.076, 14.761], [1.359, 10.039, 5.42], [8.41, 9.022, 7.367], [3.289, 8.158, 5.6], [5.456, 6.79, 6.396], [10.154, 2.527, 11.479], [3.045, 9.826, 7.613], [9.927, 9.384, 6.938], [4.504, 6.617, 9.977], [8.284, 3.799, 7.362], [9.665, 2.364, 16.393], [4.97, 6.03, 16.626], [10.483, 0.13, 6.065], [7.345, 8.488, 12.115], [7.74, 1.018, 5.948], [6.879, 6.454, 7.091], [4.402, 2.863, 6.107], [0.426, 1.409, 6.935], [0.156, 10.092, 9.962], [3.821, 6.833, 6.379], [3.861, 0.31, 5.337], [5.791, 4.236, 10.527], [0.901, 1.872, 13.817], [8.003, 7.577, 6.762], [0.567, 2.962, 7.327], [3.082, 6.84, 7.858], [10.215, 2.78, 13.085], [7.867, 2.301, 6.934], [8.279, 9.181, 8.959], [9.19, 0.723, 5.194], [6.716, 6.516, 8.71], [3.444, 5.372, 5.753], [4.472, 10.071, 8.386], [1.948, 3.514, 6.752], [0.309, 6.766, 17.565], [3.948, 10.347, 9.907], [2.856, 9.693, 5.983], [10.017, 7.203, 15.124], [8.084, 5.302, 11.418], [3.453, 5.833, 9.049], [6.259, 8.084, 10.958], [4.655, 2.848, 14.399], [8.104, 3.951, 8.954], [0.556, 2.949, 8.945], [3.469, 4.04, 6.702], [10.431, 7.479, 9.783], [7.447, 10.14, 6.729], [8.786, 8.64, 11.401], [5.789, 3.003, 11.617], [10.119, 10.354, 13.029], [0.726, 6.326, 10.602], [5.521, 3.471, 15.701], [3.98, 4.497, 8.208], [5.157, 0.792, 7.561], [2.162, 5.813, 10.002], [8.792, 2.509, 13.816], [1.095, 0.256, 13.423], [7.414, 4.981, 6.666], [9.593, 8.907, 10.01], [10.473, 4.89, 10.511], [7.682, 3.846, 19.412], [4.321, 3.981, 18.058], [7.516, 7.229, 19.541], [3.948, 9.495, 16.693], [6.173, 8.478, 20.14], [9.448, 2.976, 20.211], [6.082, 2.898, 20.21], [7.821, 7.36, 17.574], [0.264, 10.058, 17.709], [9.114, 0.279, 19.445], [2.4, 9.611, 23.818], [7.009, 4.379, 17.413], [2.398, 2.927, 22.292], [8.056, 7.851, 15.712], [5.898, 8.176, 22.298], [7.957, 3.278, 15.784], [4.148, 6.772, 21.812], [4.919, 1.137, 18.134], [9.4, 9.607, 23.823], [7.648, 9.294, 22.005], [2.398, 1.551, 23.765], [9.378, 8.124, 20.166], [6.056, 8.687, 15.541], [4.15, 0.261, 23.39], [5.656, 0.162, 16.506], [8.884, 0.582, 17.395], [2.399, 6.801, 23.768], [0.648, 9.294, 22.002], [0.651, 6.773, 21.811], [9.518, 5.365, 19.516], [0.648, 4.044, 22.0], [5.898, 2.928, 22.293], [7.65, 0.26, 23.391], [2.396, 4.359, 23.819], [7.647, 6.774, 21.812], [2.574, 3.18, 20.202], [4.147, 1.523, 21.809], [7.649, 5.511, 23.391], [0.651, 1.522, 21.807], [9.399, 2.926, 22.292], [1.364, 3.367, 17.942], [5.9, 4.355, 23.822], [7.787, 2.152, 18.282], [4.148, 5.511, 23.393], [7.65, 1.522, 21.808], [4.253, 7.643, 15.725], [0.649, 5.51, 23.39], [9.399, 6.798, 23.765], [0.513, 10.214, 19.832], [4.149, 4.045, 22.004], [7.078, 10.132, 17.783], [9.399, 8.177, 22.297], [8.234, 5.028, 14.963], [4.152, 9.297, 22.001], [9.399, 1.546, 23.761], [7.215, 1.304, 15.683], [2.4, 8.177, 22.295], [0.449, 6.965, 19.491], [0.65, 0.261, 23.389], [6.386, 5.547, 19.676], [3.156, 2.129, 18.441], [1.92, 5.609, 19.736], [5.898, 9.605, 23.827], [0.27, 4.241, 13.502], [9.399, 4.357, 23.82], [2.093, 0.678, 19.232], [1.99, 10.017, 16.647], [1.523, 5.484, 15.478], [0.658, 3.961, 19.655], [5.9, 1.545, 23.76], [7.649, 4.045, 22.003], [5.896, 6.796, 23.768], [6.761, 0.668, 19.72], [7.689, 7.627, 13.466], [5.511, 3.495, 13.161], [8.78, 9.675, 15.742], [1.906, 0.784, 10.202], [2.094, 2.948, 10.924], [3.766, 7.052, 13.967], [9.191, 5.889, 13.177], [4.538, 10.484, 12.317], [4.121, 5.097, 19.989], [1.664, 8.518, 19.884], [2.261, 0.118, 12.277], [8.264, 0.361, 13.901], [3.195, 3.551, 14.44], [4.742, 1.206, 14.442], [2.408, 5.464, 13.429], [2.109, 7.892, 16.18], [6.708, 9.904, 12.641], [1.265, 3.198, 15.762], [2.514, 1.492, 16.603]]}, "structure_after_r2SCAN": {"cell_angstrom": [10.5, 10.5, 29.0], "elements": "Si Si O O O Si O Si Si O O Si O O Si O O O O O O Si O O Si Si Si Si O O O Si O O O O Si O Si O O O O O Si O O O Si O O Si O Si O O Si O O O Si O Si O O O O O Si O Si O Hf O Hf O O O O O O O O O Hf Hf Hf Hf O O O O O O O Hf Hf Hf O O O O O Hf Hf O O O O Hf O Hf O O O Hf O Hf Hf O Hf O O Hf O O O O Hf Hf Hf O Hf O O O O O Hf O Hf O O O Gd O O O Gd O O Dy Gd Gd O O Gd O O Gd O O Dy O", "tags": "11010011101110000100101101000010011000100000001101111100010111110011101111111111112121212122211211222122222122221212212212121221212111212111122211111111111111111111", "positions_angstrom": [[0.573, 3.742, 10.359], [5.774, 7.549, 9.508], [6.332, 1.3, 5.173], [0.743, 6.977, 11.948], [5.314, 8.679, 8.381], [4.929, 1.329, 6.027], [4.59, 1.873, 11.273], [7.5, 4.157, 10.466], [5.252, 5.201, 16.532], [9.841, 3.925, 6.9], [7.213, 2.684, 11.352], [0.789, 7.524, 15.713], [1.3, 10.65, 14.687], [1.359, 10.039, 5.42], [8.41, 9.022, 7.367], [3.289, 8.158, 5.6], [5.456, 6.79, 6.396], [9.965, 3.014, 11.316], [3.045, 9.826, 7.613], [9.927, 9.384, 6.938], [4.557, 6.616, 9.99], [8.284, 3.799, 7.362], [9.668, 2.852, 16.075], [4.77, 6.668, 16.047], [10.483, 0.13, 6.065], [7.331, 8.777, 11.966], [7.74, 1.018, 5.948], [6.879, 6.454, 7.091], [4.402, 2.863, 6.107], [0.426, 1.409, 6.935], [0.104, 10.377, 9.895], [3.821, 6.833, 6.379], [3.861, 0.31, 5.337], [5.83, 4.243, 10.269], [0.798, 2.382, 13.579], [8.003, 7.577, 6.762], [0.567, 2.962, 7.327], [3.082, 6.84, 7.858], [10.141, 3.336, 12.899], [7.867, 2.301, 6.934], [8.279, 9.181, 8.959], [9.19, 0.723, 5.194], [6.716, 6.516, 8.71], [3.444, 5.372, 5.753], [4.472, 10.071, 8.386], [1.948, 3.514, 6.752], [0.27, 7.274, 17.203], [3.915, 10.35, 9.896], [2.856, 9.693, 5.983], [9.97, 7.92, 14.817], [8.118, 5.283, 11.406], [3.486, 5.858, 9.065], [6.312, 8.134, 10.888], [4.499, 3.359, 14.131], [8.104, 3.951, 8.954], [0.556, 2.949, 8.945], [3.469, 4.04, 6.702], [10.526, 7.78, 9.541], [7.447, 10.14, 6.729], [8.848, 8.753, 11.359], [5.582, 3.093, 11.399], [9.889, 10.94, 12.774], [0.724, 6.597, 10.382], [5.421, 4.077, 15.332], [3.98, 4.497, 8.208], [5.157, 0.792, 7.561], [2.249, 6.025, 10.101], [8.715, 3.223, 13.63], [0.864, 0.742, 13.276], [7.414, 4.981, 6.666], [9.634, 9.117, 9.956], [10.472, 5.207, 10.046], [7.539, 4.671, 18.992], [4.127, 4.686, 17.601], [7.419, 7.992, 19.147], [3.85, 10.176, 16.418], [6.058, 9.24, 19.724], [9.304, 3.787, 19.778], [5.953, 3.703, 19.766], [7.73, 8.111, 17.21], [0.054, 10.508, 17.388], [9.01, 1.104, 19.044], [2.265, 10.391, 23.372], [6.79, 5.156, 17.058], [2.263, 3.707, 21.847], [8.019, 8.555, 15.352], [5.763, 8.956, 21.852], [7.903, 3.843, 15.677], [4.013, 7.552, 21.366], [4.8, 1.865, 17.766], [9.265, 10.387, 23.377], [7.513, 10.074, 21.56], [2.263, 2.331, 23.319], [9.303, 8.962, 19.74], [5.918, 9.436, 15.18], [4.016, 1.042, 22.944], [5.532, 0.838, 16.142], [8.812, 1.19, 16.966], [2.264, 7.581, 23.322], [0.514, 10.074, 21.556], [0.516, 7.553, 21.365], [9.299, 6.195, 19.154], [0.513, 4.824, 21.554], [5.764, 3.708, 21.847], [7.515, 1.04, 22.945], [2.261, 5.139, 23.373], [7.512, 7.554, 21.366], [2.396, 3.855, 19.775], [4.012, 2.303, 21.363], [7.514, 6.291, 22.945], [0.516, 2.302, 21.361], [9.264, 3.707, 21.846], [1.251, 4.094, 17.545], [5.765, 5.136, 23.376], [7.739, 3.011, 17.744], [4.013, 6.291, 22.948], [7.515, 2.303, 21.362], [4.128, 8.408, 15.368], [0.514, 6.29, 22.944], [9.264, 7.578, 23.32], [0.327, 10.882, 19.417], [4.014, 4.825, 21.559], [6.986, 10.875, 17.424], [9.264, 8.957, 21.851], [8.404, 5.568, 14.906], [4.017, 10.077, 21.555], [9.264, 2.327, 23.315], [7.111, 1.96, 15.333], [2.265, 8.957, 21.85], [0.328, 7.691, 19.097], [0.515, 1.042, 22.943], [6.258, 6.354, 19.27], [3.031, 2.831, 18.034], [1.773, 6.327, 19.372], [5.763, 10.385, 23.381], [0.304, 4.762, 13.246], [9.264, 5.137, 23.374], [1.926, 1.274, 18.634], [1.901, 10.709, 16.515], [1.524, 6.225, 15.037], [0.531, 4.701, 19.225], [5.765, 2.325, 23.314], [7.514, 4.825, 21.557], [5.761, 7.576, 23.322], [6.616, 1.418, 19.313], [7.522, 7.959, 13.36], [5.268, 3.875, 12.796], [8.634, 10.38, 15.306], [1.91, 1.086, 10.109], [2.005, 3.303, 10.895], [3.654, 8.108, 13.507], [9.154, 6.332, 13.049], [4.338, 10.514, 12.274], [4.003, 5.855, 19.537], [1.58, 9.21, 19.509], [2.072, 0.444, 12.194], [7.968, 1.147, 13.378], [3.087, 4.147, 14.16], [4.618, 1.719, 14.268], [2.486, 6.129, 13.068], [2.063, 8.564, 15.953], [6.629, 10.21, 12.273], [1.16, 3.868, 15.389], [2.425, 2.176, 16.228]]}, "notes_on_the_results": {"known_limit": "Where our DFT code holds a lanthanide's 4f shell in the core, it uses pslibrary's PAW files with an added f projector. That projector was set by agreement with VASP, so a repeat in VASP isn't wholly independent. "}, "run_times": ["melt and quench of 2 cells with the learned potential PET-MAD, 64 runs (164 atoms): 1,963 to 4,196 s each on 4 vCPUs (AMD EPYC, Intel Xeon).", "r²SCAN relaxation in VASP, 128 runs (164 atoms): 984 to 3,728 s each on 16 vCPUs (AMD EPYC, Intel Xeon).", "HSE06 single point in VASP, 4 runs (164 atoms): 1,331 to 1,927 s each on 16 vCPUs (AMD EPYC, Intel Xeon)."]}